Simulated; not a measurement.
{"formula": "Li6MnS4", "space_group": "P4_2/nmc", "property": "relaxed structure and formation energy", "method": {"name": "r²SCAN", "program": "dft", "known_error": "On compounds other than oxides and halides in our tests, it missed measured formation enthalpies by 0.06 eV per atom and volumes by 1.6% on average. Its competing phases and elements may have used any of our builds. Put on one zero, their energies agreed within 0.13 meV per atom in nine of ten, but about one magnetic run in fifty ended in another state."}, "notes": ["A learned potential took the relaxation's first steps, and DFT finished it. No distortion of lower symmetry was looked for, except any that an order of spins or orbitals brings, so the crystal may be unstable against one.", "The hull is built from a list of measured and predicted phases of these elements, in the same method. Most of those were relaxed by a learned potential and then loosely by DFT, which in a few left the potential's cell as it was.", "In our tests the cohesive energies of 22 transition metals missed by 0.4 eV per atom on average, and a compound carries its elements' errors in proportion.", "A label such as Li1 counts that element's sites, in the structure's order.", "The formation energy is relative to bcc Li, antiferromagnetic δ-Mn (lower in r²SCAN than its usual form) and orthorhombic S₈.", "The relaxed crystal is itself among the listed phases, one from the Materials Project.", "Its gap is called direct or indirect in the zone of the magnetic cell, which is twice as large as the crystal's primitive cell and folds its bands.", "r²SCAN can choose the wrong magnetic order, or give one to a crystal that really has none."], "caution": "Some of these results are doubtful; see the notes after them.", "structure": {"origin_choice": 2, "cell": {"a": 8.023, "c": 5.772}, "sites": [["Li", "4d", 0.25, 0.25, 0.2143], ["Li", "8f", 0.5234, 0.4766, 0.25], ["Mn", "2a", 0.75, 0.25, 0.75], ["S", "8g", 0.25, 0.0074, 0.4679]], "relaxed_in": "r²SCAN", "before_relaxation": {"source": "a calculated one from the Materials Project", "space_group": "P4_2/nmc", "origin_choice": 2, "cell": {"a": 8.014, "c": 5.757}, "sites": [["Li", "4d", 0.25, 0.25, 0.2104], ["Li", "8f", 0.5225, 0.4775, 0.25], ["Mn", "2a", 0.75, 0.25, 0.75], ["S", "8g", 0.25, 0.0078, 0.4672]]}}, "values": {"formation_energy_eV_per_atom": -1.429, "energy_above_hull_meV_per_atom": 11, "cohesive_energy_eV_per_atom": 3.66, "band_gap_eV": 2.88, "gap_is_direct": true, "least_direct_gap_eV": 2.88, "density_g_per_cm3": 2.01, "volume_Å3_per_atom": 16.89, "magnetic_order": "antiferromagnetic", "kind_of_order_is_decided_in_this_method": true, "net_moment_μB_per_formula_unit": 0.0, "dimensions_of_bonding": 3, "is_polar": false, "nearest_neighbours_Å": {"Li–S": 2.41, "Mn–S": 2.42}, "neighbours": {"Li1": "4 S (2 at 2.41 and 2 at 2.43 Å) [LiS₄ tetrahedron]", "Li2": "4 S (2 at 2.45 and 2 at 2.53 Å) [LiS₄ tetrahedron, angles 99 to 126°]", "Mn": "4 S at 2.42 Å [MnS₄ tetrahedron, angles 106 to 117°]", "S": "6 Li at 2.41 to 2.53 Å and 1 Mn at 2.42 Å"}, "shortest_distances_of_other_pairs_Å": {"Li–Li": 2.86, "Li–Mn": 3.1}, "lowest_mixture_of_other_formulas": [{"formula": "Li2S", "space_group": "Fm-3m", "share_of_atoms": 0.818, "formation_energy_eV_per_atom": -1.511, "structure_is_from": "the Materials Project"}, {"formula": "MnS", "space_group": "F-43m", "share_of_atoms": 0.182, "formation_energy_eV_per_atom": -1.12, "structure_is_from": "the Materials Project"}], "energy_above_that_mixture_meV_per_atom": 11}, "notes_on_the_results": {"notes": ["Through its 4 S, Li1 shares edges with 6 Li, and corners with 8 Li (Li–S–Li 105 to 119°) and 4 Mn. Through its 4 S, Li2 shares edges with 4 Li and 1 Mn, and corners with 12 Li (Li–S–Li 96 to 168°) and 2 Mn. Through its 4 S, Mn shares edges with 4 Li, and corners with 16 Li.", "The MnS in the mixture lies 45 meV per atom below its usual form, which is in space group Fm-3m (COD 9008675).", "Learned potentials relaxed some other structures of this formula and put them higher, and DFT didn't calculate them, so one may still be lower. The nearest is in space group P6_3mc, and is estimated to lie about 50 meV per atom higher.", "Without a U, the gap in r²SCAN of a compound with moments on an open d shell can be several times too narrow."]}, "run_times": {"relaxation_and_ground_state": ["The learned potential PET-OMat, first guess at the structure, which DFT may not use (22 atoms): 9 s on 4 vCPUs (AMD EPYC).", "r²SCAN single point, 4 runs (22 atoms, spin-polarised): from 17 s to 27 s (both of those: 24 k-points, light settings) on 4 vCPUs (Intel Xeon), summing to 86 s.", "r²SCAN single point, 5 runs (spin-polarised): from 10 s (22 atoms, 128 k-points) to 36 s (44 atoms, 64 k-points) on 16 vCPUs (Intel Xeon), summing to 89 s.", "r²SCAN relaxation (22 atoms, 24 k-points, spin-polarised, 6 steps): 9 s on 16 vCPUs (Intel Xeon).", "r²SCAN single point with band energies, 2 runs (44 atoms, 64 k-points, spin-polarised): 33 s (bands at 9 k-points) and 83 s (bands at 50 k-points) on 16 vCPUs (Intel Xeon).", "Together these used 63 vCPU-minutes."]}}